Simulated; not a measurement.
{"formula": "C28H46Li2N4", "space_group": "P-1", "property": "band gap", "method": {"name": "HSE06, without phonons or spin–orbit coupling, but for the values that name the coupling", "program": "dft", "known_error": ""}, "notes": ["HSE06's band edges were sought on its k-mesh, at points where the ground state's bands lie at or near their edges, and where its own levels pointed to a narrower gap. So a place that symmetry doesn't fix is usually taken from those bands, and is only rough.", "Coordinates of k are in the reciprocal axes of the conventional cell."], "values": {"band_gap_eV": 1.2, "gap_type": "indirect, but nearly direct", "valence_top_at": "zone-boundary point k = (0.5, 0, 0)", "conduction_bottom_at": "zone-boundary point k = (0.5, −0.5, 0)", "least_direct_gap_eV": 1.22, "least_direct_gap_at": "near k = (−0.29, 0.15, 0.1)", "band_gap_with_spin_orbit_eV": 1.2}, "structure": {"cell": {"a": 8.477, "b": 8.877, "c": 9.935, "alpha": 101.95, "beta": 98.23, "gamma": 109.93}, "sites": [["Li", "2i", 0.1712, 0.436, 0.3305], ["C", "2i", 0.0008, 0.1032, 0.3564], ["C", "2i", 0.0455, 0.4656, 0.6792], ["C", "2i", 0.074, 0.5243, 0.558], ["C", "2i", 0.1123, 0.6669, 0.3258], ["C", "2i", 0.1451, 0.3743, 0.0122], ["C", "2i", 0.1966, 0.1769, 0.1243], ["C", "2i", 0.2373, 0.6272, 0.5443], ["C", "2i", 0.2528, 0.7122, 0.4356], ["C", "2i", 0.2546, 0.1446, 0.2632], ["C", "2i", 0.2814, 0.2348, 0.5134], ["C", "2i", 0.353, 0.8677, 0.9138], ["C", "2i", 0.4072, 0.875, 0.0551], ["C", "2i", 0.4224, 0.4475, 0.1622], ["C", "2i", 0.446, 0.9931, 0.8588], ["N", "2i", 0.1805, 0.213, 0.3735], ["N", "2i", 0.2367, 0.355, 0.1393], ["H", "2i", -0.0091, 0.9774, 0.361], ["H", "2i", 0.0064, 0.3089, -0.0017], ["H", "2i", 0.0524, 0.8448, 0.5603], ["H", "2i", 0.0769, 0.9074, 0.7453], ["H", "2i", 0.0566, 0.1135, 0.0869], ["H", "2i", 0.1202, 0.7284, 0.2419], ["H", "2i", 0.1562, 0.4995, 0.7657], ["H", "2i", 0.1712, 0.5058, 0.0229], ["H", "2i", 0.183, 0.3238, 0.9166], ["H", "2i", 0.22, 0.0097, 0.2476], ["H", "2i", 0.225, 0.287, 0.5941], ["H", "2i", 0.255, 0.1253, 0.0436], ["H", "2i", 0.2387, 0.7646, 0.8465], ["H", "2i", 0.2839, 0.1156, 0.5275], ["H", "2i", 0.3477, 0.6622, 0.6311], ["H", "2i", 0.3742, 0.8107, 0.4406], ["H", "2i", 0.3345, 0.7784, 0.0991], ["H", "2i", 0.3949, 0.2025, 0.2986], ["H", "2i", 0.4138, 0.3208, 0.5266], ["H", "2i", 0.4043, 0.9865, 0.7485], ["H", "2i", 0.4471, 0.5784, 0.1698], ["H", "2i", 0.4744, 0.3979, 0.0757], ["H", "2i", 0.4916, 0.4417, 0.2611]], "relaxed_in": "r²SCAN+rVV10", "starting_structure": "a measured one from the Crystallography Open Database"}, "ground_state": {"method": "r²SCAN+rVV10", "program": "dft", "energy_above_hull_meV_per_atom": 146, "band_gap_eV": 0.66, "magnetic_order": "none"}, "notes_on_the_results": {"notes": ["Spin–orbit coupling doesn't change the gap in r²SCAN on this structure, and so is taken not to change HSE06's.", "The remaining notes are on the crystal's structure and ground state.", "Its volume ends 6% smaller than in the measured structure from which it began. The calculation leaves out thermal and zero-point expansion."]}, "run_times": {"this_property": ["HSE06 single point with band energies (80 atoms, 18 k-points, bands at 9 k-points): 45 s on 32 vCPUs (Intel Xeon).", "r²SCAN single point, 2 runs (80 atoms): 15 s (18 k-points) and 65 s (64 k-points) on 16 vCPUs (Intel Xeon).", "r²SCAN single point with band energies, 2 runs (80 atoms, 48 k-points): 42 s (bands at 154 k-points) and 68 s (bands at 77 k-points) on 16 vCPUs (Intel Xeon).", "r²SCAN+SOC single point with band energies (80 atoms, 36 k-points, with a search for the band edges over many further k-points): 93 s on 16 vCPUs (Intel Xeon).", "Together these used 99 vCPU-minutes.", "Of these, the runs added for a study of the band edges with spin–orbit coupling (methods run: r²SCAN, r²SCAN+SOC) used 75 vCPU-minutes.", "A calculation may also rest on runs that weren't added for it."]}}